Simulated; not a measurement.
{"formula": "Ge11Si18P3", "space_group": "P1", "property": "Bader charges", "method": {"name": "r²SCAN, with Bader's analysis of the density", "program": "our DFT code", "known_error": "In our tests on over 100 crystals, our DFT code's and VASP's mean charges of an element differed by 0.01 e in the median, and by about 0.3 e at most, in perchlorates, where our DFT code's match a calculation with all the electrons."}, "notes": ["Sites are numbered by element in the order of the structure's list, and are given only where an element's atoms differ by 0.05 e or more.", "A Bader charge is not an oxidation state: in a salt it's usually smaller, and in an alloy it also counts how the atoms share the space.", "Our own script averages the atoms' charges, and gives any maximum of the density on a bond between two like atoms of a non-metal or metalloid to those atoms.", "Electrons between the atoms, as in an electride, count as an atom's unless the density has a maximum there."], "values": {"mean_charges_e": {"Ge": -0.16, "Si": 0.29, "P": -1.18}, "charges_of_unlike_sites_e": {"Ge1": -0.11, "Ge2": -0.33, "Ge3": -0.11, "Ge4": -0.24, "Ge5": -0.27, "Ge6": 0.22, "Ge7": -0.28, "Ge8": -0.26, "Ge9": -0.21, "Ge10": -0.06, "Ge11": -0.1, "Si1": 0.1, "Si2": 0.22, "Si3": 0.17, "Si4": 0.26, "Si5": 0.49, "Si6": 0.51, "Si7": 0.61, "Si8": 0.68, "Si9": 0.28, "Si10": 0.07, "Si11": 0.16, "Si12": 0.2, "Si13": 0.05, "Si14": 0.29, "Si15": 0.11, "Si16": 0.18, "Si17": 0.11, "Si18": 0.81, "P1": -1.61, "P2": -1.05, "P3": -0.9}, "mean_basin_volumes_Å3": {"Ge": 22.3, "Si": 19.0, "P": 26.8}}, "structure": {"cell": {"a": 6.743, "b": 10.241, "c": 10.439, "alpha": 99.1, "beta": 104.16, "gamma": 101.66}, "sites": [["Ge", "1a", 0, 0, 0], ["Ge", "1a", 0.002, 0.3704, 0.1266], ["Ge", "1a", 0.0037, 0.7456, 0.2525], ["Ge", "1a", 0.3713, 0.303, 0.8077], ["Ge", "1a", 0.3835, 0.065, 0.0673], ["Ge", "1a", 0.3899, 0.8179, 0.3103], ["Ge", "1a", 0.5019, 0.4972, 0.0066], ["Ge", "1a", 0.8526, 0.8049, 0.8117], ["Ge", "1a", 0.878, 0.9379, 0.1883], ["Ge", "1a", 0.8824, 0.6824, 0.444], ["Ge", "1a", 0.8922, 0.064, 0.5569], ["Si", "1a", 0.0011, 0.4898, 0.5037], ["Si", "1a", 0.0248, 0.1257, 0.3765], ["Si", "1a", 0.364, 0.6801, 0.9367], ["Si", "1a", 0.3719, 0.5583, 0.5628], ["Si", "1a", 0.3843, 0.4375, 0.1947], ["Si", "1a", 0.3974, 0.1848, 0.4332], ["Si", "1a", 0.4749, 0.7415, 0.755], ["Si", "1a", 0.4928, 0.1117, 0.875], ["Si", "1a", 0.5025, 0.8691, 0.1196], ["Si", "1a", 0.5043, 0.3707, 0.623], ["Si", "1a", 0.5163, 0.2543, 0.2576], ["Si", "1a", 0.8672, 0.1822, 0.9298], ["Si", "1a", 0.8763, 0.4346, 0.6881], ["Si", "1a", 0.8788, 0.5592, 0.0611], ["Si", "1a", 0.8864, 0.3081, 0.3154], ["Si", "1a", 0.9928, 0.2477, 0.7508], ["Si", "1a", 0.9923, 0.6189, 0.8763], ["Si", "1a", 0.9924, 0.8707, 0.6369], ["P", "1a", 0.3454, 0.9201, 0.7095], ["P", "1a", 0.5, 0.6221, 0.3826], ["P", "1a", 0.5239, 0.0069, 0.4921]], "relaxed_in": "r²SCAN", "starting_structure": "a calculated one from the Open Quantum Materials Database"}, "ground_state": {"method": "r²SCAN", "program": "our DFT code", "energy_above_hull_meV_per_atom": 85, "magnetic_order": "none"}, "run_times": {"this_property": ["Our DFT code, r²SCAN single point with Bader charges (32 atoms, 140 k-points): 94 s on 16 vCPUs (AMD EPYC)."]}}